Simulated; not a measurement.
{"series": "C as an interstitial at the grain boundaries of CoSi2 (fluorite)", "what_changes": "the boundary", "about": "These values are gathered from the members' own records, and the series may have further members that aren't given here. A pair of members is compared in the methods that have both. The methods disagree on it if two put it in opposite orders, each by more than any stated margin, and it's otherwise too close to tell if one is within that margin. Signs are counted likewise. A percentage is null where the mean size is within the margin. Agreement between methods doesn't show that they're right.", "quantities": [{"quantity": "segregation energy, in eV: the guest's lowest form at the boundary less its lowest in the bulk, so negative where it's bound", "methods_and_checks": ["r²SCAN relaxations, from a learned potential's search, with the other methods as single points on those structures, scaled to their own lattices. They're at 0 K, with one guest in a small periodic cell. A guest is kept to its named sort of site, in the bulk too, though it may prefer another. In our tests on 6 cases in conducting compounds, twice the area moved the lowest segregation energy by 0.03 eV on average (3% of the mean size, and at most 0.05 eV), and the change in the work of separation by 0.02 eV on average (2% of the mean size, and at most 0.03 eV). Harder searches on other potentials found a form over 0.05 eV lower, in the bulk or at the boundary, in 1 of 20 random cases, and on the faces in 1 of 20. The wider cells were of NiAl, RuAl and TiN, the searches were in those, ZrN and TaN, and neither had a silicide or an antisite. An added guest in a conducting compound has many forms. Too few measurements could be compared to pass or fail our segregation energies in conducting compounds. Against the only one, a loosely measured free energy in NiAl, r²SCAN bound the guest too strongly, by 438% of the measured size."], "members": [{"member": "Σ3 (112)[1-10] symmetric tilt boundary", "note": "In a form that counts in the perfect crystal, the pushed Co atom lies 4.7 Å from the guest. So they're nearly two separate defects, which in our tests of CoSi2 gained nothing by parting further. ", "r²SCAN": -0.71, "PBEsol": -0.59, "RPBE": -0.75}, {"member": "Σ9 (221)[1-10] symmetric tilt boundary", "note": "In a form that counts in the perfect crystal, the pushed Co atom lies 4.7 Å from the guest. So they're nearly two separate defects, which in our tests of CoSi2 gained nothing by parting further. In PBEsol, at the boundary, there's no value. Another form or spin state lies over 0.05 eV below r²SCAN's lowest there, in that method.", "r²SCAN": -0.46, "RPBE": -0.58}, {"member": "Σ11 (113)[1-10] symmetric tilt boundary", "note": "In a form that counts in the perfect crystal, the pushed Co atom lies 4.7 Å from the guest. So they're nearly two separate defects, which in our tests of CoSi2 gained nothing by parting further. ", "r²SCAN": -0.83, "PBEsol": -0.69, "RPBE": -0.92}, {"member": "Σ5 (310)[001] symmetric tilt boundary", "note": "In a form that counts in the perfect crystal, the pushed Co atom lies 4.7 Å from the guest. So they're nearly two separate defects, which in our tests of CoSi2 gained nothing by parting further."}]}, {"quantity": "change in the ideal work of separation, in eV for each guest, when the boundary is parted into two free faces, with the guest in its lowest form on or just under either face", "methods_and_checks": ["r²SCAN relaxations, from a learned potential's search, with the other methods as single points on those structures, scaled to their own lattices. They're at 0 K, with one guest in a small periodic cell. A guest is kept to its named sort of site, in the bulk too, though it may prefer another. In our tests on 6 cases in conducting compounds, twice the area moved the lowest segregation energy by 0.03 eV on average (3% of the mean size, and at most 0.05 eV), and the change in the work of separation by 0.02 eV on average (2% of the mean size, and at most 0.03 eV). Harder searches on other potentials found a form over 0.05 eV lower, in the bulk or at the boundary, in 1 of 20 random cases, and on the faces in 1 of 20. The wider cells were of NiAl, RuAl and TiN, the searches were in those, ZrN and TaN, and neither had a silicide or an antisite. An added guest in a conducting compound has many forms. Too few measurements could be compared to pass or fail our changes to cohesion in conducting compounds. r²SCAN had the right sign for 0 of 2 guests that mechanical tests find to strengthen NiAl's boundaries, or for 2 of 2 with the guest left where the cut finds it. No other compound was checked."], "members": [{"member": "Σ3 (112)[1-10] symmetric tilt boundary", "note": "In a form that counts in the perfect crystal, the pushed Co atom lies 4.7 Å from the guest. So they're nearly two separate defects, which in our tests of CoSi2 gained nothing by parting further. So its faces are metastable, and the value of a guest that disturbs them is unsure by up to about 0.9 eV.", "r²SCAN": -1.14, "PBEsol": -0.98, "RPBE": -1.04}, {"member": "Σ9 (221)[1-10] symmetric tilt boundary", "note": "In a form that counts in the perfect crystal, the pushed Co atom lies 4.7 Å from the guest. So they're nearly two separate defects, which in our tests of CoSi2 gained nothing by parting further. In PBEsol, at the boundary, there's no value. Another form or spin state lies over 0.05 eV below r²SCAN's lowest there, in that method. In a form that counts on the faces, the pushed Co atom lies 4.3 Å from the guest. So they're nearly two separate defects, which may gain more by parting further than was allowed.", "r²SCAN": -1.3, "RPBE": -1.05}, {"member": "Σ11 (113)[1-10] symmetric tilt boundary", "note": "In a form that counts in the perfect crystal, the pushed Co atom lies 4.7 Å from the guest. So they're nearly two separate defects, which in our tests of CoSi2 gained nothing by parting further. In a form that counts on the faces, the pushed Co atom lies 4.1 Å from the guest. So they're nearly two separate defects, which may gain more by parting further than was allowed. In r²SCAN, on the faces, the cell without the guest is magnetic, which may be an artefact. So its faces are metastable, and the value of a guest that disturbs them is unsure by up to about 0.6 eV.", "r²SCAN": -1.43, "PBEsol": -1.41, "RPBE": -1.2}, {"member": "Σ5 (310)[001] symmetric tilt boundary", "note": "In a form that counts in the perfect crystal, the pushed Co atom lies 4.7 Å from the guest. So they're nearly two separate defects, which in our tests of CoSi2 gained nothing by parting further. A form that counts on the faces moves three or more of the host's atoms by over 0.6 Å in this narrow cell, so its energy may depend on the coverage. In r²SCAN and RPBE, on the faces, the cell without the guest is magnetic, which may be an artefact. So its faces are metastable, and the value of a guest that disturbs them is unsure by up to about 0.6 eV. "}]}]}